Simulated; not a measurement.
{"formula": "Ba2NiRhO6", "space_group": "Fm-3m", "property": "magnetic ordering temperature, exchange couplings and magnons", "method": {"name": "r²SCAN+U (U = 2.4 eV on Ni) fit to collinear orders' energies, with a classical Monte Carlo", "program": "The DFT code and UppASD 6.0.2", "known_error": "On oxides and fluorides with a U it was mostly too low, and came within a quarter of the measured ordering temperature for 7 of 9 in our first test but only 1 of 11 in a second, where it gave 0.1 to 2 times the measured one, and it was far too high for a ferromagnetic iodide."}, "notes": ["These values belong to the calculated collinear order, which may well not be the real one, and another order would have others.", "The couplings are from the energies of collinear orders, with the relaxed crystal held. 13 runs were made, in cells of up to 40 atoms. The k-meshes have 36 to 125 points. The order's distortion, which is averaged out of the structure, is left out of these runs too. It lowers the calculated order, so the model can understate that order's stability and its ordering temperature.", "The model leaves out anisotropy, which can hold a collinear order against a small gain.", "The Curie–Weiss temperature is much rougher than an ordering temperature, and can have the wrong sign where couplings compete.", "A coupling's neighbours are the number of such pairs that an atom of its first site has, on average.", "With a U the couplings and magnons may still be too strong. Classical spins order too low, which can hide that in the temperature.", "The remaining notes are on the crystal's structure and ground state.", "r²SCAN+U can choose the wrong magnetic order, or give one to a crystal that really has none."], "caution": "Some of these results are doubtful; see the notes after them.", "structure": {"cell": {"a": 8.026}, "sites": [["Ba", "8c", 0.25, 0.25, 0.25], ["Ni", "4a", 0, 0, 0], ["Rh", "4b", 0.5, 0.5, 0.5], ["O", "24e", 0.2581, 0, 0]], "relaxed_in": "r²SCAN+U (U = 2.4 eV on Ni)", "starting_structure": "a calculated one from the Alexandria database"}, "values": {"neel_temperature_K": null, "mean_field_temperature_K": null, "curie_weiss_temperature_K": 140, "model_keeps_the_order": false, "magnon_bandwidth_meV": null, "mean_spins_with_what_they_induce_μB": {"Ni": 2.0, "Rh": 3.0}, "chief_couplings": [{"pair": "Ni–Rh", "distance_Å": 4.01, "neighbours": 6, "spins": "17% opposed", "J_meV": 14.9}, {"pair": "Ni–Rh", "distance_Å": 6.95, "neighbours": 8, "spins": "half opposed", "J_meV": 0.12}, {"pair": "Ni–Ni", "distance_Å": 5.68, "neighbours": 12, "spins": "33% opposed", "J_meV": -0.8}, {"pair": "Ni–Ni", "distance_Å": 8.03, "neighbours": 6, "spins": "33% opposed", "J_meV": -6.9}, {"pair": "Rh–Rh", "distance_Å": 5.68, "neighbours": 12, "spins": "33% opposed", "J_meV": -3.8}]}, "ground_state": {"method": "r²SCAN+U", "program": "dft", "energy_above_hull_meV_per_atom": 19, "magnetic_order": "antiferromagnetic"}, "notes_on_the_results": {"notes": ["They are fitted to E = −Σ J e·e over pairs of unit vectors, so a positive J favours parallel spins. There are 6 couplings, out to 8.0 Å, which take in those of longer bonds. Of the couplings, 1 is too small to tell from none, and taken as none. The fit misses the energies by 0.38 meV per spin, where those energies span 91 meV per spin.", "All of one atom's couplings add up to: Ni +42.8, Rh +44.3 meV. In such a sum each counts as positive where it favours this order. In the model, parallel spins lie 0.63 meV per spin above this order, with the structure held.", "Cooled in UppASD, the model ends in a spiral or canted state, 3.1 meV per spin below this order. That gain is 12.6% of the cooled state's energy. In that state the Ni–Rh pairs at 4.01 Å that are opposed in this order have a mean cosine of +0.59, and the Ni–Rh pairs at 4.01 Å that are parallel in this order have a mean cosine of +0.69.", "In a classical Monte Carlo (UppASD) the cooled state orders at 56 K, against 196 K in mean field. Since that state isn't the collinear order that was calculated, neither of its temperatures is given as a value.", "With the same couplings, quantum spins that all had one S would have mean-field and Curie–Weiss temperatures (S + 1)/S times as large as these classical ones. But the model's moments differ in size, and if the real spins do too, no such factor holds.", "The remaining notes are on the crystal's structure and ground state.", "In its magnetic order, a distortion shifts atoms by up to 0.01 Å, which is averaged out in the structure that is given.", "The crystal has moments on Rh, which has no U, and in our tests on such compounds the gap in r²SCAN+U was typically a third of HSE06's.", "The ground state leaves out spin–orbit coupling, which is strong on Rh, and can change or remove the moments, and with them the order and any gap."]}, "run_times": {"this_property": ["r²SCAN+U single point, 2 runs (40 atoms, 36 k-points, spin-polarised): 17 to 21 s each on 16 vCPUs (AMD EPYC).", "r²SCAN+U single point, 11 runs (spin-polarised): from 10 s (10 atoms, 5×5×5 k-mesh) to 58 s (20 atoms, 108 k-points) on 4 vCPUs (AMD EPYC), summing to 6.7 min.", "UppASD, classical Heisenberg Monte Carlo temperature scan with the model's ground state (8 spins and 116 couplings per cell, supercells of some thousands of spins): 38 s on 16 vCPUs (Intel Xeon).", "Together these used 47 vCPU-minutes."]}}